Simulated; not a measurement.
{"film": "Ir", "face": "Ir(111)", "precursor": "Ir(MeCp)(cod)", "co_reactants": ["HCHO"], "abbreviations": {"MeCpH": "1-methylcyclopentadiene, C6H8", "MeCp": "methylcyclopentadienyl, C6H7", "cod": "1,5-cyclooctadiene, C8H12"}, "about": "A calculated cycle of thermal atomic layer deposition (ALD), in growth on one face of the film itself, so it says nothing of nucleation on another material. Its values are calculated, and use a measurement only where they say so. The precursor and the process may never have been tried, and volatility wasn't calculated. * marks an adsorbed species, (g) a gas and (s) a solid. Formulas show which atoms are joined, and no multiple bonds.", "caveat": "In rev-vdW-DF2's tests of this slab with Cl, CO and an adatom, a finer k-mesh than the energies' moved an energy of adsorption by up to 0.02 eV (1.0%), a wider cell (where the site was the same) by 0.05 eV (2.3%), and more held layers by 0.06 eV (2.9%), where the percentages are of those energies' mean size.", "series": ["Thermal ALD on Ir(111) with HCHO, in which the metal's precursor changes", "Thermal ALD on Ir(111) from Ir(MeCp)(cod), in which the co-reactant changes", "Thermal ALD from Ir(MeCp)(cod) and HCHO, in which the film or its face changes"], "conditions": "Ir(MeCp)(cod) at 10 Pa for 2 s, then HCHO at 100 Pa for 10 s, each followed by 5 s in vacuum.", "method": {"slab": "The slab was cut from the crystal at rev-vdW-DF2's lattice (a = 3.859 Å), and is 11.1 Å thick, with its lowest 67% of atoms held.", "dft": "Plane-wave PAW DFT in our DFT code. Each adsorbed fragment and each step was calculated alone on a slab about 11 to 14 Å wide. Learned potentials proposed poses and paths, and rev-vdW-DF2 gave the structures and the adsorbates' harmonic vibrations. r²SCAN+rVV10, optB88-vdW and RPBE are single points on those. optB88-vdW is close kin to rev-vdW-DF2, so their agreement shows little. RPBE has no dispersion, and can leave a molecule unbound on those structures, which acts as a false barrier to its landing, so its kinetics means little for bulky precursors.", "network": "The steps were listed by rule: the loss of each ligand, the scissions of small fragments, chosen transfers of H and of ligands, and the ways to volatile products. A step outside that list may be faster. A metal complex or silane that any of our cycles doses is taken only in the pose in which it lands, even where a step makes it on the face. Some have a form that is lower by 0.2 to about 2 eV, so such a step can be far too slow. A larger ligand breaks down only by the one or two routes that a rough search with the learned potential PET-MAD found easiest, and takes H in one order. That choice matters: for one Ru precursor, adding other cycles' carbon fragments cut the growth 7 to 600 times, and the precursor's own deposition thousands of times.", "rates": "Harmonic transition-state theory, on the adsorbates' own modes less a saddle's lowest, with those under 50 cm⁻¹ raised to that, and ideal gases with their full entropy. There's no tunnelling, and equivalent paths count once. Diffusion and a molecule's landing in its adsorbed state are assumed to have no barrier. An atom joins or leaves a solid, with no barrier, as a bare adatom. On a flat face a lone one usually lies well above the solid, so the last ligand may leave more easily at a real step or island. A metal atom can also do so with one of the face's O, as at a kink, and in a further run with one halogen. Either can give etching, which may or may not be real. Where DFT's layers of a compound film's own elements, or of Al or Zn, gather into islands, atoms also pass straight between those and the solids, which can speed etching as well as growth, though a step's values are a lone adatom's. Other atoms first have to leave theirs.", "simulation": "Our own mean-field rate equations, with 15 sites a nm² and nothing fitted to measurements, ran from the clean face for up to 100 cycles. Residues can go on building up for thousands, so even a growth that isn't marked as still changing may later fall, or stop. By-products never return, one with a metal, Si or B but no C or H leaves no faster than its vapour pressure in that functional allows (where it isn't also a reactant, and the calculated solids and 100 Pa of O2 can make it up; RPBE's is often many powers of ten above the others', and can give false etching), and the face keeps its structure. In a cycle, residues stay on top and block the face, and a solid that their chemical potentials favour is only noted. The precursor was also run by itself, on the steps that all its cycles on this face share, and once more with its metal's carbides, nitrides, oxides and phosphides free to grow and one atomic layer of the film within reach. Any carbon of its own can also become graphite, with no barrier, in a third such run, and in no other. In those three its own O, and its N except on a nitride, are crowded as its other fragments are. No other solid has a surface of its own, so the model can miss the growth of an oxide that ends a real window. The cycles ended sooner only where they repeated exactly, or were very slow to integrate. Any others are marked as still changing if their deposit varied by over 5% plus 0.005 atoms a nm² in the last 30, unless they swing. A swing's mean can depend on the time steps. Bare foreign adatoms that are under 1e-20 a site name no solid, unless the face also holds islands of them, or bare carbon chains.", "crowding": "A fragment's binding weakens as in DFT's layers of it, or of one with the same two or more atoms other than H, and steeply beyond the densest, which a small cell can make too sharp for a large ligand. Any other, and NH3, is raised by the layer's spreading pressure times its van der Waals footprint, and if it's volatile by at most its binding. Any attraction in DFT's layers is left out, unless single atoms gather into islands. A gas with a calculated vapour pressure counts as volatile above 1e-4 Pa, a sharp switch that can itself start or stop the growth. Only this cycle's own layers lend their curves, so another cycle on this face may crowd the same fragment differently. A molecule that may lie on top of the layer takes almost no room, so one that evaporates slowly can pile up past a layer. A metal complex's saddle is raised as its reactants are, and any other by the mean of its two sides. There are no hydrogen bonds between unlike species, so NH3 and H2O are hindered too much. In 5678 of our rev-vdW-DF2 calculations of a fragment or a saddle in a layer of another, made after this rule was chosen, the mean rise was 0.52 eV, and 0.80 eV by this rule, whose mean error was 0.50 eV (77% of the rises' mean size). 40% of those layers were of O, CO, Cl or F, and 75% on pure metals. A full layer can jam, since a step's products need their whole size in it, which can give a false lack of growth. Growth can be very sensitive to those sizes: making one residue 7% smaller cut one cycle's a hundredfold, and giving fragments that differ only in H their own sizes, in place of one, moved some onsets by over 200 K, in several functionals alike. The model also assumes that H crowds only H, that bare metal atoms crowd only each other, that a co-reactant's own O, N, halogen, Si, B, Al or Zn species crowd only each other (but for O beside a halide or oxide precursor), and that all the rest crowd each other. In DFT's layers those groups do crowd each other. The assumption stands in for a real layer's defects and for reactions on top of it, so the groups' amounts can add up to more than a real face holds. One further run has a single group. Where a layer was calculated in two cells, and its lone fragment binds more strongly in the wider one than in the narrower, that gain counts as part of the crowding here, also for the fragments that take its curve, and so isn't in the printed steps."}, "checks_against_measurements": ["This model missed our pass mark against published processes (70% of each outcome right, and temperatures within 50 K, better than guessing their median and 75% in order). So did an earlier version, whose cases guided its changes. It ran at its own doses, on flat faces, and is fitted to no case, but wasn't built blind to any. Growth counted, self-limited or not, at any temperature that the paper tried, unless one foreign solid stayed favoured. The figures are rev-vdW-DF2's. Its new cases are too few for a pass. Of 6 processes that grew the metal, it grew it in 3, but all of those are just old cases with one more dose. In 6 that grew an oxide or a nitride, it grew no metal, but nothing else either. For 7 precursors, its temperatures of decomposition were a mean 219 K from the published ones (42% of the absolute temperature; +162 K with its sign), or 120 K (23%; +40 K) if their carbon can become graphite, against 85 K for guessing their median. Many of the published ones are only upper bounds, and one is disputed. On the old cases, which are no test of the changes, it grew the metal in 19 of the 24 that did (RPBE in 4, and rev-vdW-DF2 in 2 if every adsorbate crowds every other), and wrongly in 3 of the 11 that didn't. It was off by 78 K (16%; +58 K) in 18 lowest reported temperatures of growth, against 47 K for guessing, and by 267 K (50%; +255 K) in 8 of decomposition, or 126 K (24%; +37 K) with graphite, against 86 K. Temperatures outside 50 to 650 °C count as those ends, and without graphite 9 of the 15 precursors didn't decompose below 650 °C. Most of the processes that grew the metal burn the ligands of Ru, Rh or Ir, and none confirms the model's growth from a chloride, or of a silicide or an aluminide.", "Against the tabulated enthalpies of 26 whole reactions of 12 precursors (halides, carbonyls and RuO₄), for each molecule of precursor, the mean absolute error was 1.57 eV (47% of the mean size) in rev-vdW-DF2, 1.59 (47%) in r²SCAN+rVV10, 1.94 (57%) in optB88-vdW and 1.76 (52%) in RPBE. Every one was too far uphill in every method, so the methods' spread doesn't show this error. VASP repeated three of them in all but RPBE, and was a further 0.05 to 0.36 eV uphill (2% to 13% of the error). In rev-vdW-DF2, 93 differences between them of over 0.3 eV (5.1 on average) were 15% off, and 95% had the right sign. So rev-vdW-DF2 missed our pass mark (0.5 eV and 15%). For 3 that burn two precursors' ligands, the mean absolute error was 5.53 eV (8.9% of the mean size) in rev-vdW-DF2, 4.46 (7.1%) in r²SCAN+rVV10, 5.67 (9.1%) in optB88-vdW and 4.88 (7.8%) in RPBE. So rev-vdW-DF2 missed our pass mark (the same).", "Against 15 barriers of small molecules on Ru, Rh, Ir and NiAl, derived from measurements (three are those of functionals that match molecular beams, one of them RPBE), the mean absolute error was 0.41 eV (46% of the mean size) in rev-vdW-DF2, 0.50 (55%) in r²SCAN+rVV10, 0.35 (39%) in optB88-vdW and 0.16 (18%) in RPBE. On average rev-vdW-DF2 put the 7 from the gas 0.56 eV (77%) too low, the 5 splittings on the surface 0.29 eV (31%) too low and the 3 recombinations 0.28 eV (22%) too high. In rev-vdW-DF2, 29 differences between them of over 0.2 eV (0.87 on average) were 58% off, and 86% had the right sign. So rev-vdW-DF2 missed our pass mark (0.2 eV and 25%, with differences under 50% off and 85% right in sign). RPBE met it. Trends between faces are barely tested. No measured case had a halogen, a precursor or a large ligand, or was on Mo or a silicide.", "Against 9 binding energies of H, O and small molecules on Ru, Rh and Ir, derived from measurements, the mean absolute error was 0.33 eV (29% of the mean size) in rev-vdW-DF2, 0.49 (43%) in r²SCAN+rVV10, 0.33 (29%) in optB88-vdW and 0.29 (25%) in RPBE. In rev-vdW-DF2, all of them were too strong. RPBE's error is mostly that of NH₃ and two alkanes, which it binds too weakly or not at all. In rev-vdW-DF2, 7 differences between them of over 0.2 eV (0.61 on average) were 25% off, and 100% had the right sign. So rev-vdW-DF2 missed our pass mark (0.2 eV and 25%, with differences under 50% off and 85% right in sign). Trends between faces are barely tested. No measured case had a halogen, a precursor or a large ligand, or was on Mo or a compound."], "this_network": {"fragments": 84, "steps": {"with a saddle": 111, "with no saddle on their lowest proposed path": 1, "with an estimated top": 3}, "layers": 12}, "how_steps_are_given": "Each functional's list is the reaction energy and the barrier (electronic, in eV), and log10 of the rate constant per second at 200, 300 and 400 °C. All are for the bare face, and count from reactants that lie apart, so crowding changes them. A rate is the constant times each reactant's coverage, and a landing's is for one site at its dose's pressure. The bonds and the prefactor are rev-vdW-DF2's, and the prefactor goes with the electronic barrier at 300 °C. The lists of fastest steps rank only scissions, chosen transfers and desorption, and not additions or most other reverse steps, which may be faster.", "cycle": {"simulation": "rev-vdW-DF2's at 400 °C", "outcome": "no growth of Ir, with solid C favoured", "route": "A closed route for one unit of film, which doesn't run at any useful rate. It's pieced together from the commonest steps in any of that simulation's cycles, with a preference for taking up a co-reactant and for ordinary by-products. It builds more of a large ligand than it takes up, by running that ligand's breakdown backwards. That is unlikely to be real, as the listed steps can make few other large molecules.", "net": {"reaction": "Ir(MeCp)(cod)(g) + 5 HCHO(g) → Ir(s) + 19/6 cyclo[C(CH2)CHCHCHCH](g) + 5 H2O(g)", "electronic energy, and free energy at 200, 300 and 400 °C with each gas at 1 bar, in eV": {"rev-vdW-DF2": [-1.65, -3.33, -3.69, -4.06], "r²SCAN+rVV10": [-1.66, -3.35, -3.71, -4.07], "optB88-vdW": [-1.49, -3.18, -3.54, -3.9], "RPBE": [-1.99, -3.67, -4.03, -4.39]}, "agreement": "The functionals agree on the sign at 300 °C, where they differ by up to 0.49 eV, or 13% of its mean size.", "by_other_methods": {"about": "Enthalpy at 298 K, partly from measurement. The gases and the solid's free atoms are in each method, in Gaussians, with rev-vdW-DF2's vibrations. The atoms condense by their elements' measured enthalpies of sublimation (CRC Handbook, 2000), and a compound forms from its elements in rev-vdW-DF2. It has no spin–orbit coupling, whose lowering of a heavy atom would put deposition further downhill. No rate or simulation uses it. Against the tabulated enthalpies of 12 reductions of gaseous halides and oxides by H₂, the mean absolute error was 0.46 eV (20% of the mean size) in ωB97M-V, 0.55 (23%) in ωB97M(2) and 0.35 (15%) in CCSD(T). So ωB97M-V missed our pass mark (0.5 eV and 15%). On the 26 reactions by which the slabs' methods were checked, the mean absolute error was 0.72 eV (21% of the mean size) in ωB97M-V, 0.85 (25%) in ωB97M(2) and 0.32 (9.4%) in CCSD(T). On the 3 that burn ligands, the mean absolute error was 1.68 eV (2.7% of the mean size) in ωB97M-V, 1.68 (2.7%) in ωB97M(2) and 0.32 (2.1%) in CCSD(T) (on the 1 that gave a value). No scored case had Rh or Ir.", "enthalpy_at_25_°C_eV": {"CCSD(T)": -1.33, "ωB97M-V": -1.34, "ωB97M(2)": -0.44}}}, "doses": [{"dose": "Ir(MeCp)(cod)", "sum": "Ir(MeCp)(cod)(g) + 13/6 CCHCHCHC* + 17/6 CH* → Ir(s) + CCH2CH2CCCHCHC* + 19/6 cyclo[C(CH2)CHCHCHCH](g) + 1/6 CCHCHC* + 3 H*", "steps": [{"step": "Ir(MeCp)(cod)(g) → Ir(MeCp)(cod)*", "rev-vdW-DF2": [-1.29, 0.0, 3.6, 3.6, 3.5], "r²SCAN+rVV10": [-1.65, 0.0, 3.6, 3.6, 3.5], "optB88-vdW": [-1.37, 0.0, 3.6, 3.6, 3.5], "RPBE": [0.44, 0.44, -6.0, -5.1, -4.5]}, {"step": "Ir(MeCp)(cod)* → Ir(cyclo[CCH2CH2CHCHCH2CH2CH])(MeCp)* + H*", "note": "Its lowest proposed path had no saddle. Any further barrier is the height of a pose on that path over the lowest one.", "rev-vdW-DF2": [-2.64, 10.0, 10.4, 10.7], "r²SCAN+rVV10": [-3.0, 0.13, 12.0, 12.0, 12.1], "optB88-vdW": [-2.48, 0.55, 7.5, 8.3, 8.9], "RPBE": [-1.18, 1.57, -3.4, -0.6, 1.3], "log10_prefactor": 13.1}, {"step": "Ir(cyclo[CCH2CH2CHCHCH2CH2CH])(MeCp)* → Ir(MeCp)* + cyclo[CCH2CH2CHCHCH2CH2CH]*", "note": "Its top isn't a converged saddle, but is held where a learned potential's was.", "rev-vdW-DF2": [0.08, 1.78, -4.5, -1.2, 1.1], "r²SCAN+rVV10": [0.06, 1.84, -5.1, -1.7, 0.7], "optB88-vdW": [0.09, 1.72, -3.8, -0.7, 1.6], "RPBE": [-0.41, 1.53, -1.9, 0.9, 2.9], "log10_prefactor": 14.4}, {"step": "cyclo[CCH2CH2CHCHCH2CH2CH]* → cyclo[CCH2CH2CHCCH2CH2CH]* + H*", "rev-vdW-DF2": [-0.47, 0.14, 12.6, 12.7, 12.7], "r²SCAN+rVV10": [-0.57, 0.07, 13.0, 13.1, 13.1], "optB88-vdW": [-0.37, 0.25, 11.4, 11.7, 11.8], "RPBE": [-0.28, 0.3, 10.9, 11.2, 11.5], "bonds_at_the_saddle": "C–H 1.40 Å", "log10_prefactor": 13.9}, {"step": "cyclo[CCH2CH2CHCCH2CH2CH]* → cyclo[CCH2CH2CHCCHCH2CH]* + H*", "rev-vdW-DF2": [-0.38, 0.32, 10.5, 11.0, 11.3], "r²SCAN+rVV10": [-0.43, 0.3, 10.7, 11.1, 11.4], "optB88-vdW": [-0.33, 0.41, 9.6, 10.2, 10.7], "RPBE": [-0.3, 0.4, 9.7, 10.3, 10.7], "bonds_at_the_saddle": "C–H 1.51 Å", "log10_prefactor": 13.8}, {"step": "cyclo[CCH2CH2CHCCHCH2CH]* → cyclo[CCCH2CH2CCHCH2CH]* + H*", "rev-vdW-DF2": [-0.29, 0.32, 10.6, 11.1, 11.4], "r²SCAN+rVV10": [-0.42, 0.21, 11.7, 12.0, 12.2], "optB88-vdW": [-0.24, 0.41, 9.7, 10.3, 10.8], "RPBE": [-0.27, 0.36, 10.2, 10.8, 11.2], "bonds_at_the_saddle": "C–H 1.46 Å", "log10_prefactor": 13.9}, {"step": "cyclo[CCCH2CH2CCHCH2CH]* → cyclo[CCCH2CH2CCCH2CH]* + H*", "rev-vdW-DF2": [-0.07, 0.69, 6.9, 8.0, 8.8], "r²SCAN+rVV10": [-0.18, 0.62, 7.6, 8.6, 9.3], "optB88-vdW": [-0.02, 0.77, 6.0, 7.3, 8.2], "RPBE": [-0.04, 0.74, 6.3, 7.5, 8.4], "bonds_at_the_saddle": "C–H 1.39 Å", "log10_prefactor": 14.0}, {"step": "cyclo[CCCH2CH2CCCH2CH]* → CCH2CH2CCCH2CHC*", "rev-vdW-DF2": [-0.8, 1.03, 2.8, 4.6, 5.9], "r²SCAN+rVV10": [-0.93, 1.01, 2.9, 4.7, 6.0], "optB88-vdW": [-0.78, 1.07, 2.3, 4.3, 5.6], "RPBE": [-0.93, 1.03, 2.8, 4.6, 5.9], "bonds_at_the_saddle": "C–C 1.93 Å", "log10_prefactor": 13.6}, {"step": "CCH2CH2CCCH2CHC* → CCH2CH2CCCHCHC* + H*", "rev-vdW-DF2": [0.07, 1.09, 3.6, 5.4, 6.6], "r²SCAN+rVV10": [0.11, 1.2, 2.4, 4.3, 5.7], "optB88-vdW": [0.02, 1.11, 3.4, 5.1, 6.4], "RPBE": [0.02, 1.12, 3.2, 5.0, 6.3], "bonds_at_the_saddle": "C–H 1.46 Å", "log10_prefactor": 14.9}, {"step": "Ir(MeCp)* → Ir(cyclo[C(CH2)CHCHCHCH])* + H*", "rev-vdW-DF2": [0.12, 0.96, 3.4, 4.9, 6.0], "r²SCAN+rVV10": [0.01, 1.03, 2.7, 4.4, 5.5], "optB88-vdW": [0.18, 0.98, 3.2, 4.8, 5.9], "RPBE": [0.49, 1.1, 1.9, 3.7, 5.0], "bonds_at_the_saddle": "C–H 1.94 Å", "log10_prefactor": 13.4}, {"step": "Ir(cyclo[C(CH2)CHCHCHCH])* → Ir* + cyclo[C(CH2)CHCHCHCH]*", "rev-vdW-DF2": [0.07, 1.01, 1.9, 3.5, 4.7], "r²SCAN+rVV10": [0.05, 1.06, 1.4, 3.1, 4.4], "optB88-vdW": [0.14, 1.14, 0.5, 2.4, 3.8], "RPBE": [0.63, 1.66, -5.0, -2.1, -0.1], "bonds_at_the_saddle": "Ir–C 2.20 Å", "log10_prefactor": 12.5}, {"step": "CH* → C* + H*", "times": "5/2", "rev-vdW-DF2": [0.47, 1.1, 2.6, 4.5, 5.8], "r²SCAN+rVV10": [0.37, 1.05, 3.2, 4.9, 6.2], "optB88-vdW": [0.5, 1.17, 1.9, 3.9, 5.3], "RPBE": [0.54, 1.17, 1.9, 3.9, 5.3], "bonds_at_the_saddle": "C–H 1.53 Å", "log10_prefactor": 14.2}, {"step": "CCHCHCHC* + C* → CCHCHCHCC*", "times": "13/6", "rev-vdW-DF2": [0.56, 1.46, -2.6, 0.1, 2.0], "r²SCAN+rVV10": [0.75, 1.67, -4.9, -1.8, 0.4], "optB88-vdW": [0.4, 1.4, -1.9, 0.6, 2.5], "RPBE": [0.23, 1.27, -0.5, 1.8, 3.5], "bonds_at_the_saddle": "C–C 1.92 Å", "log10_prefactor": 12.9}, {"step": "CCHCHCHCC* → cyclo[C(C)CCHCHCH]*", "times": "13/6", "rev-vdW-DF2": [0.29, 1.24, 0.6, 2.8, 4.4], "r²SCAN+rVV10": [0.3, 1.34, -0.4, 2.0, 3.7], "optB88-vdW": [0.37, 1.3, -0.1, 2.3, 4.0], "RPBE": [0.51, 1.31, -0.2, 2.2, 3.9], "bonds_at_the_saddle": "C–C 1.96 Å", "log10_prefactor": 13.7}, {"step": "cyclo[C(C)CCHCHCH]* + H* → cyclo[C(C)CHCHCHCH]*", "times": "13/6", "rev-vdW-DF2": [-0.34, 0.64, 6.3, 7.4, 8.3], "r²SCAN+rVV10": [-0.34, 0.68, 5.8, 7.1, 7.9], "optB88-vdW": [-0.28, 0.68, 5.9, 7.1, 8.0], "RPBE": [-0.17, 0.67, 6.0, 7.2, 8.0], "bonds_at_the_saddle": "C–H 1.47 Å", "log10_prefactor": 13.1}, {"step": "cyclo[C(C)CHCHCHCH]* + H* → cyclo[C(CH)CHCHCHCH]*", "times": "13/6", "rev-vdW-DF2": [-0.02, 0.61, 6.7, 7.8, 8.6], "r²SCAN+rVV10": [0.04, 0.65, 6.3, 7.4, 8.3], "optB88-vdW": [-0.08, 0.63, 6.4, 7.6, 8.4], "RPBE": [-0.07, 0.62, 6.6, 7.7, 8.5], "bonds_at_the_saddle": "C–H 1.49 Å", "log10_prefactor": 13.2}, {"step": "cyclo[C(CH)CHCHCHCH]* + H* → cyclo[C(CH2)CHCHCHCH]*", "times": "13/6", "rev-vdW-DF2": [-0.59, 0.51, 7.7, 8.6, 9.2], "r²SCAN+rVV10": [-0.54, 0.57, 7.0, 8.0, 8.8], "optB88-vdW": [-0.68, 0.53, 7.4, 8.4, 9.0], "RPBE": [-0.67, 0.52, 7.5, 8.5, 9.1], "bonds_at_the_saddle": "C–H 1.51 Å", "log10_prefactor": 13.0}, {"step": "cyclo[C(CH2)CHCHCHCH]* → cyclo[C(CH2)CHCHCHCH](g)", "times": "19/6", "rev-vdW-DF2": [3.74, 3.74, -20.2, -13.3, -8.6], "r²SCAN+rVV10": [4.3, 4.3, -26.1, -18.3, -12.7], "optB88-vdW": [3.51, 3.51, -17.8, -11.4, -6.9], "RPBE": [1.94, 1.94, -1.1, 2.4, 4.9], "log10_prefactor": 19.5}, {"step": "CH* + C* → CHC*", "times": "1/6", "rev-vdW-DF2": [0.72, 1.44, -2.3, 0.4, 2.3], "r²SCAN+rVV10": [0.79, 1.53, -3.2, -0.4, 1.6], "optB88-vdW": [0.68, 1.41, -2.0, 0.6, 2.5], "RPBE": [0.65, 1.41, -2.0, 0.7, 2.5], "bonds_at_the_saddle": "C–C 2.29 Å", "log10_prefactor": 13.0}, {"step": "CHC* + CH* → CHCHC*", "times": "1/6", "rev-vdW-DF2": [0.0, 1.27, -0.5, 1.8, 3.4], "r²SCAN+rVV10": [0.08, 1.4, -1.9, 0.7, 2.5], "optB88-vdW": [-0.05, 1.25, -0.3, 2.0, 3.6], "RPBE": [-0.01, 1.27, -0.6, 1.8, 3.4], "bonds_at_the_saddle": "C–C 2.00 Å", "log10_prefactor": 13.0}, {"step": "CHCHC* + C* → CCHCHC*", "times": "1/6", "rev-vdW-DF2": [-0.53, 1.12, 1.2, 3.2, 4.7], "r²SCAN+rVV10": [-0.42, 1.27, -0.4, 1.9, 3.6], "optB88-vdW": [-0.54, 1.12, 1.2, 3.3, 4.7], "RPBE": [-0.57, 1.12, 1.2, 3.3, 4.7], "bonds_at_the_saddle": "C–C 2.13 Å", "log10_prefactor": 13.1}, {"step": "Ir* → Ir(s)", "reaction_energy_eV": {"rev-vdW-DF2": -1.83, "r²SCAN+rVV10": -1.93, "optB88-vdW": -1.73, "RPBE": -1.72}}]}, {"dose": "HCHO", "sum": "CCH2CH2CCCHCHC* + 1/6 CCHCHC* + 5 HCHO(g) + 3 H* → 13/6 CCHCHCHC* + 5 H2O(g) + 17/6 CH*", "steps": [{"step": "CCH2CH2CCCHCHC* → CCH2CH2C* + CCHCHC*", "rev-vdW-DF2": [-0.35, 1.54, -2.4, 0.3, 2.3], "r²SCAN+rVV10": [-0.51, 1.61, -3.2, -0.3, 1.7], "optB88-vdW": [-0.17, 1.6, -3.1, -0.3, 1.8], "RPBE": [-0.23, 1.59, -3.0, -0.1, 1.9], "bonds_at_the_saddle": "C–C 1.94 Å", "log10_prefactor": 13.9}, {"step": "CCH2CH2C* → CCH2CHC* + H*", "rev-vdW-DF2": [0.28, 0.99, 3.7, 5.4, 6.5], "r²SCAN+rVV10": [0.16, 0.93, 4.4, 5.9, 6.9], "optB88-vdW": [0.35, 1.08, 2.8, 4.6, 5.9], "RPBE": [0.43, 1.15, 2.1, 4.0, 5.3], "bonds_at_the_saddle": "C–H 1.63 Å", "log10_prefactor": 14.1}, {"step": "CCH2CHC* → CCHCHC* + H*", "rev-vdW-DF2": [-0.14, 0.8, 5.8, 7.1, 8.0], "r²SCAN+rVV10": [-0.23, 0.75, 6.4, 7.6, 8.4], "optB88-vdW": [-0.08, 0.9, 4.8, 6.2, 7.3], "RPBE": [-0.02, 0.93, 4.5, 6.0, 7.0], "bonds_at_the_saddle": "C–H 1.47 Å", "log10_prefactor": 14.1}, {"step": "HCHO(g) → HCHO*", "times": "5", "rev-vdW-DF2": [-1.08, 0.0, 5.2, 5.1, 5.1], "r²SCAN+rVV10": [-1.33, 0.0, 5.2, 5.1, 5.1], "optB88-vdW": [-1.03, 0.0, 5.2, 5.1, 5.1], "RPBE": [-0.27, 0.0, 2.5, 2.3, 2.1]}, {"step": "HCHO* → CH2* + O*", "times": "5", "rev-vdW-DF2": [-0.17, 0.98, 3.4, 5.2, 6.4], "r²SCAN+rVV10": [-0.21, 1.03, 2.9, 4.8, 6.1], "optB88-vdW": [-0.15, 0.95, 3.8, 5.5, 6.6], "RPBE": [-0.14, 0.98, 3.5, 5.2, 6.4], "bonds_at_the_saddle": "C–O 2.16 Å", "log10_prefactor": 13.8}, {"step": "CH2* → CH* + H*", "times": "5", "rev-vdW-DF2": [-0.74, 0.07, 12.2, 12.3, 12.4], "r²SCAN+rVV10": [-0.85, 0.06, 12.4, 12.4, 12.5], "optB88-vdW": [-0.67, 0.11, 11.9, 12.0, 12.1], "RPBE": [-0.67, 0.1, 11.9, 12.0, 12.2], "bonds_at_the_saddle": "C–H 1.13 Å", "log10_prefactor": 13.0}, {"step": "CH* → C* + H*", "times": "13/6", "values": "as above"}, {"step": "CCHCHC* + H* → CHCHCHC*", "times": "13/6", "rev-vdW-DF2": [0.28, 0.6, 6.7, 7.8, 8.5], "r²SCAN+rVV10": [0.36, 0.63, 6.4, 7.5, 8.3], "optB88-vdW": [0.21, 0.64, 6.3, 7.4, 8.2], "RPBE": [0.22, 0.61, 6.5, 7.7, 8.4], "bonds_at_the_saddle": "C–H 1.46 Å", "log10_prefactor": 13.0}, {"step": "CHCHCHC* + C* → CCHCHCHC*", "times": "13/6", "rev-vdW-DF2": [-0.59, 1.07, 1.6, 3.6, 5.1], "r²SCAN+rVV10": [-0.45, 1.19, 0.3, 2.5, 4.1], "optB88-vdW": [-0.71, 0.96, 2.7, 4.6, 5.9], "RPBE": [-0.73, 0.98, 2.5, 4.4, 5.7], "bonds_at_the_saddle": "C–C 2.58 Å", "log10_prefactor": 13.0}, {"step": "H* + O* → OH*", "times": "5", "rev-vdW-DF2": [0.26, 1.18, 1.0, 3.1, 4.6], "r²SCAN+rVV10": [0.29, 1.33, -0.6, 1.8, 3.5], "optB88-vdW": [0.25, 1.21, 0.7, 2.9, 4.4], "RPBE": [0.2, 1.17, 1.1, 3.2, 4.7], "bonds_at_the_saddle": "O–H 1.43 Å", "log10_prefactor": 13.5}, {"step": "OH* + H* → H2O*", "times": "5", "rev-vdW-DF2": [-0.23, 0.56, 7.7, 8.6, 9.3], "r²SCAN+rVV10": [-0.18, 0.68, 6.4, 7.5, 8.4], "optB88-vdW": [-0.23, 0.57, 7.5, 8.5, 9.2], "RPBE": [-0.38, 0.49, 8.4, 9.3, 9.8], "bonds_at_the_saddle": "O–H 1.48 Å", "log10_prefactor": 13.6}, {"step": "H2O* → H2O(g)", "times": "5", "rev-vdW-DF2": [0.53, 0.53, 10.0, 10.8, 11.3], "r²SCAN+rVV10": [0.7, 0.7, 8.2, 9.3, 10.1], "optB88-vdW": [0.52, 0.52, 10.1, 10.9, 11.4], "RPBE": [0.08, 0.08, 13.0, 13.1, 13.1], "log10_prefactor": 15.5}]}]}, "competing_reactions": {"fastest_steps_of_each_reactant_and_ligand": {"Ir(MeCp)(cod)*": [{"step": "Ir(MeCp)(cod)* → Ir(cyclo[CCH2CH2CHCHCH2CH2CH])(MeCp)* + H*", "values": "as above"}, {"step": "Ir(MeCp)(cod)* → Ir(cyclo[C(CH2)CHCHCHCH])(cod)* + H*", "rev-vdW-DF2": [-2.85, 0.61, 6.8, 7.9, 8.7], "r²SCAN+rVV10": [-3.22, 0.57, 7.2, 8.2, 8.9], "optB88-vdW": [-2.68, 0.7, 5.8, 7.1, 8.0], "RPBE": [-1.47, 0.61, 6.7, 7.9, 8.6], "bonds_at_the_saddle": "C–H 1.43 Å", "log10_prefactor": 13.2}, {"step": "Ir(MeCp)(cod)* → Ir(MeCp)(cod)(g)", "rev-vdW-DF2": [1.29, 1.29, 4.1, 6.5, 8.2], "r²SCAN+rVV10": [1.65, 1.65, 0.3, 3.4, 5.6], "optB88-vdW": [1.37, 1.37, 3.3, 5.9, 7.6], "RPBE": [-0.44, 0.0, 13.0, 13.1, 13.1], "log10_prefactor": 17.9}], "HCHO*": [{"step": "HCHO* → HCO* + H*", "rev-vdW-DF2": [-0.62, 0.18, 11.6, 11.8, 12.0], "r²SCAN+rVV10": [-0.71, 0.21, 11.3, 11.6, 11.8], "optB88-vdW": [-0.61, 0.2, 11.4, 11.7, 11.9], "RPBE": [-0.69, 0.14, 12.0, 12.2, 12.3], "bonds_at_the_saddle": "C–H 1.15 Å", "log10_prefactor": 13.5}, {"step": "HCHO* → HCHO(g)", "rev-vdW-DF2": [1.08, 1.08, 7.0, 8.8, 10.0], "r²SCAN+rVV10": [1.33, 1.33, 4.3, 6.6, 8.1], "optB88-vdW": [1.03, 1.03, 7.5, 9.2, 10.4], "RPBE": [0.27, 0.27, 13.0, 13.1, 13.1], "log10_prefactor": 18.3}, {"step": "HCHO* → CH2* + O*", "values": "as above"}], "(MeCp)*": [{"step": "(MeCp)* → cyclo[C(CH2)CHCHCHCH]* + H*", "rev-vdW-DF2": [-0.49, 0.51, 9.1, 9.9, 10.4], "r²SCAN+rVV10": [-0.62, 0.43, 9.9, 10.5, 11.0], "optB88-vdW": [-0.43, 0.61, 8.0, 9.0, 9.6], "RPBE": [-0.32, 0.66, 7.5, 8.5, 9.3], "bonds_at_the_saddle": "C–H 1.38 Å", "log10_prefactor": 14.3}], "cod*": [{"step": "cod* → cyclo[CCH2CH2CHCHCH2CH2CH]* + H*", "rev-vdW-DF2": [-0.43, 0.13, 12.6, 12.6, 12.6], "r²SCAN+rVV10": [-0.46, 0.09, 13.0, 12.9, 12.9], "optB88-vdW": [-0.35, 0.25, 11.3, 11.5, 11.7], "RPBE": [-0.35, 0.22, 11.5, 11.8, 11.9], "bonds_at_the_saddle": "C–H 1.46 Å", "log10_prefactor": 13.7}, {"step": "cod* → cod(g)", "rev-vdW-DF2": [2.07, 2.07, -2.9, 0.9, 3.6], "r²SCAN+rVV10": [2.54, 2.54, -7.9, -3.2, 0.1], "optB88-vdW": [1.95, 1.95, -1.6, 2.0, 4.5], "RPBE": [-0.05, 0.0, 13.0, 13.1, 13.1], "log10_prefactor": 19.2}]}, "the_precursor_alone": {"about": "One dose and purge of the precursor on the clean face at 400 °C, in rev-vdW-DF2's simulation.", "gases_given_off_less_taken_up_per_nm2": {"H2(g)": 7.5, "Ir(MeCp)(cod)(g)": -1.3, "cyclo[C(CH2)CHCHCHCH](g)": 0.049}, "left_on_each_nm2": {"CCHCHC*": 2.9, "CCHCHCHC*": 1.3}, "one_of_its_routes": "Ir(MeCp)(cod)(g) → Ir(s) + CCHCHCHC* + 9/4 CCHCHC* + 23/4 H2(g)", "steps": [{"step": "Ir(MeCp)(cod)(g) → Ir(MeCp)(cod)*", "values": "as above"}, {"step": "Ir(MeCp)(cod)* → Ir(cyclo[CCH2CH2CHCHCH2CH2CH])(MeCp)* + H*", "values": "as above"}, {"step": "Ir(cyclo[CCH2CH2CHCHCH2CH2CH])(MeCp)* → Ir(MeCp)* + cyclo[CCH2CH2CHCHCH2CH2CH]*", "values": "as above"}, {"step": "cyclo[CCH2CH2CHCHCH2CH2CH]* → cyclo[CCH2CH2CHCCH2CH2CH]* + H*", "values": "as above"}, {"step": "cyclo[CCH2CH2CHCCH2CH2CH]* → cyclo[CCH2CH2CHCCHCH2CH]* + H*", "values": "as above"}, {"step": "cyclo[CCH2CH2CHCCHCH2CH]* → cyclo[CCCH2CH2CCHCH2CH]* + H*", "values": "as above"}, {"step": "cyclo[CCCH2CH2CCHCH2CH]* → cyclo[CCCH2CH2CCCH2CH]* + H*", "values": "as above"}, {"step": "cyclo[CCCH2CH2CCCH2CH]* → CCH2CH2CCCH2CHC*", "values": "as above"}, {"step": "CCH2CH2CCCH2CHC* → CCH2CH2CCCHCHC* + H*", "values": "as above"}, {"step": "CCH2CH2CCCHCHC* → CCH2CH2C* + CCHCHC*", "values": "as above"}, {"step": "Ir(MeCp)* → Ir(cyclo[C(CH2)CHCHCHCH])* + H*", "values": "as above"}, {"step": "Ir(cyclo[C(CH2)CHCHCHCH])* → Ir* + cyclo[C(CH2)CHCHCHCH]*", "values": "as above"}, {"step": "cyclo[C(CH2)CHCHCHCH]* → cyclo[C(CH)CHCHCHCH]* + H*", "rev-vdW-DF2": [0.59, 1.1, 2.6, 4.4, 5.7], "r²SCAN+rVV10": [0.54, 1.11, 2.6, 4.4, 5.7], "optB88-vdW": [0.68, 1.21, 1.4, 3.4, 4.9], "RPBE": [0.67, 1.19, 1.7, 3.7, 5.1], "bonds_at_the_saddle": "C–H 1.51 Å", "log10_prefactor": 14.1}, {"step": "cyclo[C(CH)CHCHCHCH]* → cyclo[C(C)CHCHCHCH]* + H*", "rev-vdW-DF2": [0.02, 0.63, 7.7, 8.7, 9.4], "r²SCAN+rVV10": [-0.04, 0.61, 8.0, 8.9, 9.6], "optB88-vdW": [0.08, 0.71, 6.9, 8.0, 8.8], "RPBE": [0.07, 0.69, 7.1, 8.2, 9.0], "bonds_at_the_saddle": "C–H 1.49 Å", "log10_prefactor": 14.3}, {"step": "cyclo[C(C)CHCHCHCH]* → cyclo[C(C)CCHCHCH]* + H*", "rev-vdW-DF2": [0.34, 0.98, 4.6, 6.3, 7.4], "r²SCAN+rVV10": [0.34, 1.02, 4.2, 5.9, 7.1], "optB88-vdW": [0.28, 0.96, 4.9, 6.5, 7.6], "RPBE": [0.17, 0.84, 6.1, 7.5, 8.5], "bonds_at_the_saddle": "C–H 1.47 Å", "log10_prefactor": 14.9}, {"step": "cyclo[C(C)CCHCHCH]* → CCHCHCHCC*", "rev-vdW-DF2": [-0.29, 0.95, 4.1, 5.8, 7.0], "r²SCAN+rVV10": [-0.3, 1.03, 3.2, 5.1, 6.4], "optB88-vdW": [-0.37, 0.93, 4.3, 6.0, 7.2], "RPBE": [-0.51, 0.8, 5.7, 7.1, 8.2], "bonds_at_the_saddle": "C–C 1.96 Å", "log10_prefactor": 14.2}, {"step": "CCHCHCHCC* → CCHCHCHC* + C*", "rev-vdW-DF2": [-0.56, 0.9, 4.0, 5.6, 6.7], "r²SCAN+rVV10": [-0.75, 0.92, 3.8, 5.4, 6.6], "optB88-vdW": [-0.4, 1.0, 3.0, 4.8, 6.0], "RPBE": [-0.23, 1.04, 2.5, 4.4, 5.7], "bonds_at_the_saddle": "C–C 1.92 Å", "log10_prefactor": 13.5}, {"step": "CCH2CH2C* → CCH2CHC* + H*", "values": "as above"}, {"step": "CCH2CHC* → CCHCHC* + H*", "values": "as above"}, {"step": "C* + H* → CH*", "times": "1/2", "rev-vdW-DF2": [-0.47, 0.63, 6.5, 7.6, 8.4], "r²SCAN+rVV10": [-0.37, 0.68, 6.0, 7.2, 8.1], "optB88-vdW": [-0.5, 0.66, 6.2, 7.3, 8.2], "RPBE": [-0.54, 0.62, 6.6, 7.7, 8.5], "bonds_at_the_saddle": "C–H 1.53 Å", "log10_prefactor": 13.2}, {"step": "CH* + C* → CHC*", "times": "1/4", "values": "as above"}, {"step": "CHC* + CH* → CHCHC*", "times": "1/4", "values": "as above"}, {"step": "CHCHC* + C* → CCHCHC*", "times": "1/4", "values": "as above"}, {"step": "2 H* → H2*", "times": "23/4", "rev-vdW-DF2": [0.96, 1.01, 4.0, 6.0, 7.3], "r²SCAN+rVV10": [1.18, 1.19, 2.2, 4.4, 6.0], "optB88-vdW": [0.88, 0.95, 4.7, 6.5, 7.8], "RPBE": [0.77, 0.93, 4.9, 6.7, 7.9], "bonds_at_the_saddle": "H–H 0.76 Å", "log10_prefactor": 14.9}, {"step": "H2* → H2(g)", "times": "23/4", "rev-vdW-DF2": [0.05, 0.05, 11.1, 11.0, 11.0], "r²SCAN+rVV10": [0.06, 0.06, 11.0, 10.9, 10.9], "optB88-vdW": [0.06, 0.06, 11.0, 10.9, 10.9], "RPBE": [-0.02, 0.0, 11.8, 11.6, 11.5], "log10_prefactor": 11.4}, {"step": "Ir* → Ir(s)", "values": "as above"}]}, "by_thermodynamics": {"about": "Each reactant's most favourable overall reaction by itself or with the film, whatever its rate, among the calculated solids and this network's gases, by rev-vdW-DF2's free energy at 300 °C.", "Ir(MeCp)(cod)": {"reaction": "Ir(MeCp)(cod)(g) → Ir(s) + 37/4 C(s) + 19/4 CH4(g)", "electronic energy, and free energy at 200, 300 and 400 °C with each gas at 1 bar, in eV": {"rev-vdW-DF2": [-5.68, -8.34, -8.84, -9.31], "r²SCAN+rVV10": [-5.86, -8.53, -9.02, -9.5], "optB88-vdW": [-5.87, -8.53, -9.03, -9.5], "RPBE": [-5.0, -7.67, -8.16, -8.64]}, "agreement": "The functionals agree on the sign at 300 °C, where they differ by up to 0.87 eV, or 10% of its mean size."}, "HCHO": {"reaction": "HCHO(g) → 1/2 CO2(g) + 1/2 CH4(g)", "electronic energy, and free energy at 200, 300 and 400 °C with each gas at 1 bar, in eV": {"rev-vdW-DF2": [-1.35, -1.21, -1.19, -1.17], "r²SCAN+rVV10": [-1.45, -1.31, -1.29, -1.28], "optB88-vdW": [-1.33, -1.19, -1.17, -1.15], "RPBE": [-1.36, -1.22, -1.21, -1.19]}, "agreement": "The functionals agree on the sign at 300 °C, where they differ by up to 0.12 eV, or 10% of its mean size."}}, "decomposition_in_the_gas": {"method": "Single points in Gaussian bases in our DFT code, on PBE0-D3(BJ) structures, for the single steps that a search with the learned potential OrbMol-v2 found likeliest. Saddles have transition-state theory's rates, and bonds that break without one a ceiling, from rejoining at every collision. The rates are for 10 Pa of the vapour in 100 Pa of N2, and are forward ones alone, so less is lost where the products rejoin. Surfaces, chains and routes of several steps aren't counted, and can be far faster. Against 5 measured rates of silanes' and aluminium alkyls' eliminations at high pressure, the rates were off by a mean factor of 18.1 in ωB97M-V, 19.8 in PBE0-D3(BJ) and 86.0 in r²SCAN-D4. As free-energy barriers, in ωB97M-V, 8 differences between them of over 0.2 eV (0.68 on average) were 29% off, and 100% had the right sign. So ωB97M-V missed our pass mark (tenfold, with differences under 50% off and 85% right in sign). No transition metal's rate was checked, nor the slowing at low pressure. These rates aren't in the simulation.", "Ir(MeCp)(cod)": {"fastest_at_400_°C": "Ir(MeCp)(cod) → Ir(cyclo[CH2CH2CHCHCH2CHCHCH])(MeCp) + H", "doubts": ["A cyclic diene can pass its hydrogens to the metal and on to another ligand, or lose them as H2, in several steps, which the total lacks."], "log10 of a ceiling on the calculated channels' forward rate per second at 200, 300 and 400 °C": {"ωB97M-V": [-23.8, -17.2, -12.4], "PBE0-D3(BJ)": [-21.4, -15.3, -10.9], "r²SCAN-D4": [-20.0, -14.2, -10.0], "ωB97M(2)": [-23.6, -16.8, -12.2]}}, "HCHO": {"fastest_at_400_°C": "HCHO → CO + H2", "log10 of the calculated channels' forward rate per second at 200, 300 and 400 °C": {"ωB97M-V": [-27.2, -20.6, -16.0], "PBE0-D3(BJ)": [-26.6, -20.1, -15.5], "r²SCAN-D4": [-25.1, -18.9, -14.5], "ωB97M(2)": [-28.1, -21.3, -16.5], "CCSD(T)": [-27.1, -20.5, -15.9]}}}}, "simulated_growth": {"about": "Simulated every 25 °C. Growth is the metal's atoms a nm² in the last cycle, and counts from 0.15. It's unlimited, as in chemical vapour deposition, if it's over 30 or if a dose of the precursor by itself still deposits over a quarter as much after 200 to 1,900 s of it, on the shared steps, which lack any traps or routes that this cycle's add. That deposit may then still be changing, by tenfold or more. What one reactant deposits otherwise is named at about that share, and etching is a net loss of the metal. Such rates assume an endless supply of gas. Self-limited growth needn't be saturated, since the cycle may clear the residues that stop a reactant by itself. A window is where growth is self-limited, the metal's share of the deposit is within 9 at.% of the film's, the precursor doesn't go on depositing with its residues, and no foreign solid is named. One is named only if it's favoured at the end of every dose (in unlimited growth, of the precursor's), among the elements and the incomplete set of compounds, nearly all binary, that were calculated. The face also has to hold over one atom a nm² of each of its foreign elements, even if only in whole ligands, so a solid may be favoured within a window too. Of several, the one that gains most for each of its atoms is named, though another may be more stable. All four functionals put every checked deposition from a halide, a carbonyl or RuO4 too far uphill, by about half of its enthalpy's mean size, so a lack of growth, or etching, may be false even where they agree.", "doubt": "The precursor's carbon has no sink in the model's main runs, so any that stays shuts the face, and limits the growth by assumption. A lack of deposition by the precursor alone, or a window's upper end, is therefore no sign that it's stable. In the other limit, if its carbon can also become graphite with no barrier, which may be too easy, the precursor alone first goes on depositing at 400 °C in rev-vdW-DF2. Only bare C atoms and chains become graphite, so any other fragments can jam the face, and delay that by over 100 K.", "rev-vdW-DF2": {"outcomes": {"50 to 650 °C": "no growth of Ir, with solid C favoured"}, "°C": [100, 150, 200, 250, 300, 350, 400], "Ir in a cycle": [0, 0, 0, 0.005, 0, 0, 0], "Ir from the precursor alone, with no sink for its carbon": [0, 0, 0, 0.013, 0, 0, 0], "Ir from the precursor alone, if its residues can form solids, and its carbon graphite, with no barrier": [0, 0, 0, 0.013, 0, 0, 0.7], "C left in broken ligands by its first dose": [12, 12, 12, 12, 15, 18, 18], "at_400_°C_where_the_cycles_give_no_growth": {"left_on_each_nm2": {"CCHCHC*": 2.9, "CCHCHCHC*": 1.3}}}, "r²SCAN+rVV10": {"outcomes": {"50 to 650 °C": "no growth of Ir, with solid C favoured"}, "°C": [100, 150, 200, 250, 300, 350, 400], "Ir in a cycle": [0, 0, 0, 0, 0, 0, 0], "Ir from the precursor alone, with no sink for its carbon": [0, 0, 0, 0, 0, 0, 0], "Ir from the precursor alone, if its residues can form solids, and its carbon graphite, with no barrier": [0, 0, 0, 0.005, 0, 0, 0.67], "C left in broken ligands by its first dose": [12, 12, 12, 12, 13, 18, 18], "at_400_°C_where_the_cycles_give_no_growth": {"left_on_each_nm2": {"CCHCHC*": 2.9, "CCHCHCHC*": 1.3}}}, "optB88-vdW": {"outcomes": {"50 °C": "no growth of Ir", "75 to 650 °C": "no growth of Ir, with solid C favoured"}, "°C": [100, 150, 200, 250, 300, 350, 400], "Ir in a cycle": [0, 0, 0, 0, 0, 0, 0], "Ir from the precursor alone, with no sink for its carbon": [0, 0, 0, 0.015, 0, 0, 0], "Ir from the precursor alone, if its residues can form solids, and its carbon graphite, with no barrier": [0, 0, 0, 0.017, 0, 0, 0], "C left in broken ligands by its first dose": [12, 12, 12, 13, 19, 20, 20], "at_400_°C_where_the_cycles_give_no_growth": {"left_on_each_nm2": {"CCHCHC*": 2.2, "CCHCHCHC*": 1.5, "CCH2CH2CCCHCHC*": 0.44}}}, "RPBE": {"outcomes": {"50 °C": "no growth of Ir, with solid C favoured", "75 to 475 °C": "no growth of Ir", "500 to 575 °C": "no growth of Ir, with solid C favoured", "600 to 650 °C": "no growth of Ir"}, "°C": [100, 150, 200, 250, 300, 350, 400], "Ir in a cycle": [0, 0, 0, 0, 0, 0, 0], "Ir from the precursor alone, with no sink for its carbon": [0, 0, 0, 0, 0, 0, 0], "Ir from the precursor alone, if its residues can form solids, and its carbon graphite, with no barrier": [0, 0, 0, 0, 0, 0, 0], "C left in broken ligands by its first dose": [0, 0, 0, 0, 0, 0, 0], "at_400_°C_where_the_cycles_give_no_growth": {"left_on_each_nm2": {"C*": 0.34}, "most_limiting_step": "Ir(MeCp)(cod)* → Ir(cyclo[C(CH2)CHCHCHCH])(cod)* + H*, in the dose and purge of Ir(MeCp)(cod). Its barrier on the bare face is 0.61 eV. Made ten times faster both ways, it raises the growth a few cycles later from 2.4e-08 to 2.4e-07, the most of 53 tried that pile up no residue. Over the last 20 of 200 more cycles the mean growth is 1.8e-07 with that haste, and 1.8e-08 without."}}, "rev-vdW-DF2, if every adsorbate crowds every other": {"50 to 75 °C": "no growth of Ir", "100 to 650 °C": "no growth of Ir, with solid C favoured"}}, "one_simulated_cycle": {"about": "Cycle 100 of rev-vdW-DF2's simulation at 400 °C, on each nm². Only the largest amounts are given.", "doses": [{"dose": "Ir(MeCp)(cod)", "gases_given_off_less_taken_up": {}, "left_after_its_purge": {"CCHCHC*": 2.9, "CCHCHCHC*": 1.3}}, {"dose": "HCHO", "gases_given_off_less_taken_up": {"HCHO(g)": -6.4, "CO(g)": 6.4, "H2(g)": 6.4}, "left_after_its_purge": {"CCHCHC*": 2.9, "CCHCHCHC*": 1.3}}]}, "simulated_window_up_to_400_°C": {"rev-vdW-DF2": "none", "r²SCAN+rVV10": "none", "optB88-vdW": "none", "RPBE": "none", "agreement": "No functional has one.", "rev-vdW-DF2, if every adsorbate crowds every other": "none"}}